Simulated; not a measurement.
{"formula": "MgFeGe2O6", "space_group": "C2/c", "property": "orbital make-up of the electronic states", "method": {"name": "r²SCAN+U (U = 2.5 eV on Fe), with Löwdin's projections of the states", "program": "our DFT code", "known_error": "In our tests on eleven compounds of Cr to Ni, VASP's U, which acts on other orbitals than our DFT code's, gave the d states 1 to 9 points more of the valence edge, in one made the lowest empty state another band's, and moved the d states' centre up by up to 0.4 eV and the anion's p down by up to 0.6 in the five where those were compared, while another choice of orbitals often changes a share by 10 to 60% of itself."}, "notes": ["Our DFT code projects the states on free atoms' orbitals, made orthogonal by Löwdin's method, and our own script averages over energy, so counts and shares are approximate.", "A shell's centre is the mean energy of the middle 80% of its filled states, over all its element's atoms, and its marks are the means around their 10% and 90% points. Its count includes its share of the bonds, so a formally empty shell has one too.", "What a shell has below the lowest energy that is counted, as in the 2s bands of N, O and F, is left out, so its count can be short.", "Energies are from the valence-band top, and states are counted down to −12 eV, or −17 for Ge 4s. A shell may have gaps between its marks, so its centre is a mean and needn't be a level. Weight in a distant band can pull a mark far out, and the centre too.", "The U lowers the filled states of the shell that it acts on and raises the empty ones, so these figures depend on its size.", "The shares of the highest filled and the lowest empty state are means over any states that are degenerate with them. Those within 0.3 eV can differ, since a flatter band nearby can outweigh that state.", "The remaining notes are on the crystal's structure and ground state.", "In our tests on oxides, the gap in r²SCAN with a U missed measured ones by 0.5 eV on average, and was about as often too wide as too narrow.", "r²SCAN+U can choose the wrong magnetic order, or give one to a crystal that really has none."], "caution": "Some of these results are doubtful; see the notes after them.", "values": {"filled_shells": {"Fe 3d": {"electrons_per_atom": 6.2, "centre_eV": -3.39, "lower_mark_eV": -6.2, "upper_mark_eV": -0.4}, "Ge 4s": {"electrons_per_atom": 0.5, "centre_eV": -9.54, "lower_mark_eV": -10.4, "upper_mark_eV": -7.0}, "Ge 4p": {"electrons_per_atom": 1.0, "centre_eV": -6.46, "lower_mark_eV": -8.1, "upper_mark_eV": -4.1}, "O 2p": {"electrons_per_atom": 5.1, "centre_eV": -4.78, "lower_mark_eV": -7.9, "upper_mark_eV": -2.6}}, "shares_within_0.3_eV_of_the_valence_band_top_percent": {"Fe 3d": 92, "O 2p": 6, "Ge 4s": 1, "the rest": 1}, "shares_within_0.3_eV_of_the_conduction_band_bottom_percent": {"Ge 4s": 29, "O 2p": 14, "Fe 3d": 2, "Ge 4p": 2, "the rest": 53}, "shares_of_the_highest_filled_state_percent": {"Fe 3d": 93, "O 2p": 6, "the rest": 1}, "shares_of_the_lowest_empty_state_percent": {"Ge 4s": 29, "O 2p": 11, "Fe 3d": 2, "Ge 4p": 1, "the rest": 58}}, "structure": {"cell": {"a": 9.671, "b": 9.041, "c": 5.174, "beta": 99.8}, "sites": [["Mg", "4e", 0, 0.2294, 0.25], ["Fe", "4e", 0, 0.5913, 0.25], ["Ge", "8f", 0.198, 0.0941, 0.7886], ["O", "8f", 0.1147, 0.2391, 0.6151], ["O", "8f", 0.1194, 0.405, 0.141], ["O", "8f", 0.1395, 0.0696, 0.0997]], "relaxed_in": "r²SCAN+U (U = 2.5 eV on Fe)", "starting_structure": "a calculated one from the Materials Project"}, "ground_state": {"method": "r²SCAN+U", "program": "our DFT code", "energy_above_hull_meV_per_atom": 9, "magnetic_order": "antiferromagnetic"}, "notes_on_the_results": {"notes": ["The rest of the states lies in shells that aren't named, such as most elements' outer s, or in no orbital, as between the atoms. At the conduction-band bottom it is so large that the named shells are a poor description. Most metals' empty p shells aren't projected on, so their neighbours' counts and shares take in part of that weight.", "The remaining notes are on the crystal's structure and ground state.", "The electrons with a U may settle in several states, and this is the lowest that a search found in this cell."]}, "run_times": {"this_property": ["Our DFT code, r²SCAN+U single point with density of states (40 atoms, 45 k-points, 396-point k-mesh for the density of states, spin-polarised): 3.9 min on 16 vCPUs (AMD EPYC)."]}}